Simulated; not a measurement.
{"formula": "SrSiO3", "space_group": "P2_1/c", "property": "Seebeck coefficient against doping and temperature", "of": {"carriers": "holes"}, "method": {"name": "Boltzmann equation at a constant relaxation time, on HSE06's bands with spin–orbit coupling, as our own script fitted them to its levels and r²SCAN's", "program": "The DFT code and BoltzTraP2 26.3.1", "known_error": "In our only tests with gaps over 1 eV in r²SCAN, on three oxides and TiCoSb, whose gaps reach 2.2 eV, it fell short of all 14 measured coefficients, typically by a third. Our checks add no k-points between the lines that a note describes, so a value can occasionally be off by several times what they show, above all where many bands cross near an edge, as in a supercell."}, "notes": ["Each mass is that of one parabolic band with as many holes and the same conductivity or Seebeck coefficient.", "While one sign of carrier conducts, the coefficient depends on how the relaxation time changes with energy, and not on its length. The second set of values has scattering in proportion to the density of states, which in doped crystals missed measurements by more, nearly always falling short, and sometimes had the wrong sign.", "The highest power factor is sought among the dopings of 10¹⁷ to 10²¹ per cm³ that give the coefficient the carriers' own sign, and leave the Fermi level within 0.5 eV of the gap.", "Doping only moves the Fermi level in the static crystal's bands, which is crude at 10²¹ per cm³. Phonon drag and polarons are left out, and whether the crystal can be so doped or so heated isn't calculated.", "The remaining notes are on the crystal's structure and ground state.", "The measured crystal that matches it was made under high pressure, and may be only metastable at normal pressure.", "A real form can lie above another if it is made at high pressure or temperature. DFT can also misrank two forms, as r²SCAN puts rutile above anatase, and hcp Co above bcc.", "The gap in r²SCAN is typically 20 to 30% too narrow, by our tests."], "caution": "Some of these results are doubtful; see the notes after them.", "structure": {"cell": {"a": 7.476, "b": 6.079, "c": 13.487, "beta": 117}, "sites": [["Sr", "4e", 0.2151, 0.0994, 0.1256], ["Sr", "4e", 0.2565, 0.5907, 0.3404], ["Si", "4e", 0.1586, 0.0881, 0.4081], ["Si", "4e", 0.4505, 0.6498, 0.1183], ["O", "4e", 0.0122, 0.6163, 0.8529], ["O", "4e", 0.0564, 0.176, 0.8997], ["O", "4e", 0.3072, 0.0898, 0.3441], ["O", "4e", 0.318, 0.0596, 0.5422], ["O", "4e", 0.3979, 0.629, 0.5471], ["O", "4e", 0.4333, 0.6737, 0.2312]], "relaxed_in": "r²SCAN", "starting_structure": "a measured one from the Crystallography Open Database"}, "values": {"net_doping_per_cm3": [1e+18, 1e+19, 1e+20, 1e+21], "seebeck_coefficient_microvolt_per_K": {"300 K": [752, 554, 356, 154], "600 K": [780, 581, 382, 177], "900 K": [796, 598, 399, 196]}, "seebeck_coefficient_with_scattering_by_density_of_states_microvolt_per_K": {"300 K": [756, 558, 361, 169], "600 K": [787, 588, 389, 184], "900 K": [797, 599, 400, 195]}, "seebeck_coefficient_by_axis_microvolt_per_K": {"best conducting": {"300 K": [762, 563, 364, 159], "600 K": [780, 581, 382, 175], "900 K": [791, 592, 393, 188]}, "second": {"300 K": [710, 512, 314, null], "600 K": [null, null, null, null], "900 K": [null, null, null, null]}, "third": {"300 K": [691, 493, 294, null], "600 K": [802, 604, 407, 228], "900 K": [895, 696, 499, 312]}}, "conductivity_over_relaxation_time_1e18_per_ohm_m_s": {"300 K": [0.0032, 0.032, 0.32, 3.0], "600 K": [0.0025, 0.025, 0.25, 2.3], "900 K": [0.002, 0.02, 0.19, 1.8]}, "conductivity_over_relaxation_time_by_axis_1e18_per_ohm_m_s": {"best conducting": {"300 K": [0.0079, 0.079, 0.79, 7.8], "600 K": [0.0065, 0.065, 0.65, 6.1], "900 K": [0.005, 0.05, 0.49, 4.5]}, "second": {"300 K": [0.0014, 0.014, 0.14, null], "600 K": [null, null, null, null], "900 K": [null, null, null, null]}, "third": {"300 K": [0.00024, 0.0024, 0.023, null], "600 K": [0.00015, 0.0015, 0.015, 0.14], "900 K": [0.00016, 0.0016, 0.016, 0.16]}}, "fermi_level_below_the_valence_band_top_eV": {"300 K": [-0.17, -0.11, -0.05, 0.02], "600 K": [-0.39, -0.27, -0.15, -0.02], "900 K": [-0.61, -0.44, -0.26, -0.06]}, "conductivity_mass_in_electron_masses": {"300 K": [8.8, 8.8, 8.9, 9.4], "600 K": [11, 11, 11, 12], "900 K": [14, 14, 15, 16]}, "seebeck_mass_in_electron_masses": {"300 K": [7.4, 7.4, 7.3, 6.4], "600 K": [4.6, 4.6, 4.5, 3.9], "900 K": [3.5, 3.5, 3.4, 3.1]}, "highest_power_factor_over_relaxation_time_1e10_W_per_m_K2_s": {"300 K": 7.4, "600 K": 7.4, "900 K": 6.9}, "doping_at_that_power_factor_per_cm3": {"300 K": 7e+20, "600 K": 8e+20, "900 K": 1e+21}, "seebeck_coefficient_at_that_power_factor_microvolt_per_K": {"300 K": 185, "600 K": 198, "900 K": 200}, "gap_of_these_bands_eV": 6.51}, "ground_state": {"method": "r²SCAN", "program": "dft", "energy_above_hull_meV_per_atom": 26, "magnetic_order": "none"}, "notes_on_the_results": {"notes": ["The holes are so heavy that they may hop rather than move in bands, which the calculation assumes.", "The bands are r²SCAN's, corrected by a fit to HSE06's own levels at 35 k-points. Near the edges the fit misses a point that is left out of it by about 1 meV, on average.", "The bands have a gap of 6.51 eV, against a gap of 5.48 eV in r²SCAN with spin–orbit coupling.", "The sums count the calculated bands' states within 1.2 eV of the band edges, with BoltzTraP2's limit on the Fermi function's argument (fd._FD_XMAX) set to 60. For the second set, our script finds the mean squared velocity at each energy in bins of 0.005 meV, on up to eight randomly shifted k-meshes.", "BoltzTraP2 interpolated the bands from 508 k-points that symmetry leaves distinct, and misses further points near the edges by about 1 meV. The crystal's lattice planes lie up to 12.0 Å apart, so each k-point near a band edge was put on a line of 16 across the zone, at right angles to those planes. As a check, the sums were repeated with lines of half as many, and with a Fourier series that is smoother from one line to the next, each time with other random shifts. That changes the given tables of Seebeck coefficients and conductivities by 5% or less, with a coefficient's size taken as at least 86 μV/K and at most 500. Any that it changes by over 5%, or doesn't give, is null, as is an axis's coefficient wherever its conductivity is. So is any mass or power factor that rests on one, or itself changes by over 10%, or whose best doping isn't settled.", "The values without an axis are for grains of all orientations side by side. In so low a symmetry the axes are the conductivity's principal ones, which are found anew at each doping and temperature. It can conduct under 5% as well along the third as it does at best, so the coefficient there is of little use.", "The remaining notes are on the crystal's structure and ground state.", "The crystal lies 26 meV per atom above another structure of this formula, a measured one (COD 2006166) in space group C2/c."]}, "run_times": {"this_property": ["r²SCAN+SOC single point with band energies, 5 runs (40 atoms, 18 k-points): from 28 s (bands at 5 k-points) to 88 s (bands at 37 k-points) on 16 vCPUs (AMD EPYC), summing to 5.2 min.", "Gaussian-process model of a hybrid's correction to the bands, 3 runs: 1 to 2 s each on 4 vCPUs (AMD EPYC), summing to 5 s.", "HSE06+SOC single point with band energies, 5 runs (40 atoms, 8 k-points, bands at 6 k-points, light settings): 1.7 to 2.1 min each on 32 vCPUs (AMD EPYC), summing to 9.8 min.", "r²SCAN+SOC single point with band energies, 7 runs (40 atoms, 18 k-points): from 86 s (bands at 58 k-points) to 8.1 min (bands at 59 k-points) on 16 vCPUs (Intel Xeon), summing to 27 min.", "BoltzTraP2, band interpolation and Boltzmann transport, 3 runs (40 atoms, 24 bands): from 38 s (258 irreducible k-points) to 49 s (508 irreducible k-points) on 4 vCPUs (Intel Xeon), summing to 2.1 min.", "Together these used 14 vCPU-hours."]}}